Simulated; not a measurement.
{"material": "amorphous Y₂O₃ on GaP", "family": "amorphous insulators on silicon, germanium and other cubic channels", "design": {"channel": "GaP", "host": "Y", "guest": null, "share": 0.2, "nitrogen": 0}, "what": "one periodic stack of partly crystallised Y₂O₃ and GaP(001), with two interfaces", "formula": "Ga48Y46O81P40", "method": "A stack is periodic, with two abrupt interfaces on GaP(001), and has no native oxide, interlayer, hydrogen or fixed charge. Both of the channel's faces end in Ga. The insulator has just enough extra anions to take the electrons of the faces' cut bonds. The insulator was melted and quenched between the faces by the learned potential PET-MAD, with every mass set to 25 u, under restraints that keep the channel whole, its back bonds free of anions, the anions apart and the film unpolarised. Then r²SCAN relaxed it for up to about eight steps at one k-point, with the channel's inner planes held, and lined up the two sides by the potentials at their atoms. The insulator's edges are medians over 6 cells of the glass alone, which PET-MAD quenched and r²SCAN relaxed. They are from PBE0 with 1/ε∞ of exact exchange, in one snapshot of PET-MAD's zero-point and 300 K vibrations. The channel's edges are HSE06's at r²SCAN's lattice, with the valence edge raised as spin–orbit coupling raises r²SCAN's. The code is our DFT code, but for the channel's lattice and spin–orbit shift and the glass's ε∞, which are VASP's.", "check_against_measurements": {"summary": "This method failed its check, against internal photoemission from one group on 12 channels and photoemission from seven groups on silicon. Between channels, a change in the insulator's conduction edge over the channel's valence edge was 0.68 eV off (root mean square), where 0.5 was allowed and predicting no change gives 0.70. A change of insulator was 0.69 eV off for electrons, against 0.64, and 0.87 for holes, against 0.92. Without silica, both were about twice as far off as predicting no change. Against internal photoemission, the conduction edges of insulators other than silica lay 0.5 eV too low on silicon, on average, and 0.5 eV too high on germanium. Barriers for holes were 0.7 eV too high on average, and Al₂O₃'s and HfO₂'s on silicon 0.9 to 2.3 eV too high. Nine of the alloy channels weren't compared, SiGe among them. The channel's gap, which the barrier for electrons subtracts, is unchecked, as are the density, the permittivity and the bonds.", "properties": {}}, "caveats": ["The potential feels no long-range field, and it sets where the ions near the interface end up, and so the interface's dipole. Melting eight pairs again in r²SCAN moved their mean barriers by up to 0.7 eV, and the standard errors leave that out.", "A stack has a gap if r²SCAN gives it over 0.3 eV at its one k-point. The others are averaged in, and the mean is unsound if they are the majority.", "By our own rule, a cell is partly crystallised if its cations' strongest Bragg peak is over half a perfect crystal's. Glassy ones have 0.15 to 0.4 of it, and some lie between.", "The hybrid's gaps of these glasses can miss those of real films by about 2 eV either way. Silica's is 9.9 eV against a measured 8.9 (Afanas'ev and Stesmans, 2000)."], "this_stack": {"electron_barrier_ev": 0.455, "hole_barrier_ev": 2.772, "r2scan_gap_at_one_k_point_ev": 2.204}, "mean_of_all_stacks": {"electron_barrier_ev": 0.975, "hole_barrier_ev": 2.251, "percent_with_a_gap": 100.0}, "partly_crystallised": true, "strongest_bragg_peak_of_the_cations": 0.506, "mean_atom_of_the_channel_faces": {"bonds_to_insulator_anions": 2.0, "bonds_to_insulator_cations": 0.0, "bonds_along_the_face": 0.0, "share_with_under_four_bonds": 0.0}, "largest_force_left_ev_angstrom": 0.093, "quench_ps": 13.8, "structure_from_learned_potential": {"lattice_angstrom": [[10.9, 0.0, 0.0], [0.0, 10.9, 0.0], [0.0, 0.0, 32.961]], "sites_fractional": [["Ga", 0.0141, 0.0154, 0.41], ["Ga", 0.2311, 0.236, 0.4097], ["Ga", 0.009, 0.5182, 0.413], ["Ga", 0.234, 0.7261, 0.4149], ["Ga", 0.5024, 0.0258, 0.4126], ["Ga", 0.7368, 0.2129, 0.4153], ["Ga", 0.4714, 0.4485, 0.4144], ["Ga", 0.8055, 0.7776, 0.4233], ["P", 0.1163, 0.3749, 0.3712], ["P", 0.3721, 0.1293, 0.3682], ["P", 0.1358, 0.8752, 0.3735], ["P", 0.3764, 0.612, 0.3745], ["P", 0.6307, 0.3654, 0.3754], ["P", 0.8728, 0.1205, 0.3703], ["P", 0.63, 0.873, 0.3806], ["P", 0.881, 0.6389, 0.373], ["Ga", 0.997, 0.2504, 0.3302], ["Ga", 0.2528, 0.9984, 0.3294], ["Ga", 0.005, 0.7552, 0.3305], ["Ga", 0.2477, 0.4973, 0.3311], ["Ga", 0.5019, 0.2525, 0.3296], ["Ga", 0.7435, 0.9925, 0.332], ["Ga", 0.5041, 0.7475, 0.3348], ["Ga", 0.7521, 0.5046, 0.3332], ["P", 0.125, 0.125, 0.2894], ["P", 0.375, 0.375, 0.2894], ["P", 0.125, 0.625, 0.2894], ["P", 0.375, 0.875, 0.2894], ["P", 0.625, 0.125, 0.2894], ["P", 0.875, 0.375, 0.2894], ["P", 0.625, 0.625, 0.2894], ["P", 0.875, 0.875, 0.2894], ["Ga", 0.0, 0.0, 0.248], ["Ga", 0.25, 0.25, 0.248], ["Ga", 0.0, 0.5, 0.248], ["Ga", 0.25, 0.75, 0.248], ["Ga", 0.5, 0.0, 0.248], ["Ga", 0.75, 0.25, 0.248], ["Ga", 0.5, 0.5, 0.248], ["Ga", 0.75, 0.75, 0.248], ["P", 0.125, 0.375, 0.2067], ["P", 0.375, 0.125, 0.2067], ["P", 0.125, 0.875, 0.2067], ["P", 0.375, 0.625, 0.2067], ["P", 0.625, 0.375, 0.2067], ["P", 0.875, 0.125, 0.2067], ["P", 0.625, 0.875, 0.2067], ["P", 0.875, 0.625, 0.2067], ["Ga", 0.0, 0.25, 0.1653], ["Ga", 0.25, 0.0, 0.1653], ["Ga", 0.0, 0.75, 0.1653], ["Ga", 0.25, 0.5, 0.1653], ["Ga", 0.5, 0.25, 0.1653], ["Ga", 0.75, 0.0, 0.1653], ["Ga", 0.5, 0.75, 0.1653], ["Ga", 0.75, 0.5, 0.1653], ["P", 0.125, 0.125, 0.124], ["P", 0.375, 0.375, 0.124], ["P", 0.125, 0.625, 0.124], ["P", 0.375, 0.875, 0.124], ["P", 0.625, 0.125, 0.124], ["P", 0.875, 0.375, 0.124], ["P", 0.625, 0.625, 0.124], ["P", 0.875, 0.875, 0.124], ["Ga", 0.0034, 0.998, 0.0828], ["Ga", 0.2563, 0.2451, 0.0813], ["Ga", 0.0007, 0.5003, 0.0774], ["Ga", 0.2469, 0.7451, 0.0812], ["Ga", 0.5042, 0.9962, 0.0835], ["Ga", 0.7598, 0.2507, 0.082], ["Ga", 0.5018, 0.4992, 0.083], ["Ga", 0.7461, 0.7528, 0.0818], ["P", 0.1436, 0.3647, 0.0346], ["P", 0.3848, 0.114, 0.0409], ["P", 0.12, 0.8705, 0.0395], ["P", 0.3756, 0.6194, 0.0406], ["P", 0.6376, 0.3828, 0.0427], ["P", 0.8923, 0.1298, 0.0402], ["P", 0.6223, 0.8792, 0.0387], ["P", 0.862, 0.6358, 0.0364], ["Ga", 0.0578, 0.2015, 0.9944], ["Ga", 0.2655, 0.9765, 0.9999], ["Ga", 0.9557, 0.7961, 0.9974], ["Ga", 0.3085, 0.4594, 0.9962], ["Ga", 0.5295, 0.2356, 0.0069], ["Ga", 0.7514, 0.0155, 0.0024], ["Ga", 0.4842, 0.7564, 0.9981], ["Ga", 0.7035, 0.5411, 0.9949], ["Y", 0.4277, 0.2093, 0.4939], ["O", 0.6733, 0.5393, 0.54], ["Y", 0.9507, 0.9533, 0.9029], ["O", 0.8504, 0.0791, 0.7112], ["Y", 0.6869, 0.7448, 0.5211], ["O", 0.7743, 0.7385, 0.7635], ["O", 0.2444, 0.4122, 0.6445], ["O", 0.2395, 0.6467, 0.8582], ["O", 0.0962, 0.1422, 0.8871], ["O", 0.9864, 0.2805, 0.9506], ["O", 0.4127, 0.9126, 0.8643], ["O", 0.9266, 0.8997, 0.4432], ["Y", 0.0887, 0.7425, 0.6267], ["O", 0.8238, 0.1293, 0.8871], ["O", 0.4979, 0.7855, 0.5282], ["Y", 0.8977, 0.6141, 0.7262], ["Y", 0.3672, 0.5568, 0.6649], ["Y", 0.26, 0.0317, 0.8921], ["O", 0.5906, 0.8588, 0.7026], ["Y", 0.7861, 0.2656, 0.9368], ["O", 0.2997, 0.7487, 0.4661], ["O", 0.3886, 0.0368, 0.4542], ["O", 0.5317, 0.5593, 0.6223], ["O", 0.4687, 0.4056, 0.6929], ["O", 0.7334, 0.0962, 0.5797], ["Y", 0.4243, 0.9592, 0.7996], ["O", 0.1637, 0.159, 0.6875], ["Y", 0.6929, 0.7639, 0.6512], ["O", 0.9283, 0.4198, 0.7129], ["O", 0.7693, 0.472, 0.9481], ["O", 0.7173, 0.6016, 0.6887], ["O", 0.4643, 0.0892, 0.6965], ["Y", 0.3194, 0.2859, 0.8266], ["Y", 0.186, 0.1131, 0.5812], ["O", 0.0497, 0.533, 0.8991], ["O", 0.365, 0.5401, 0.5483], ["Y", 0.0422, 0.4293, 0.6559], ["O", 0.5105, 0.0537, 0.5292], ["O", 0.3427, 0.2692, 0.5535], ["O", 0.599, 0.2919, 0.5167], ["Y", 0.6501, 0.0471, 0.7219], ["O", 0.2758, 0.5053, 0.9428], ["O", 0.8763, 0.3813, 0.5358], ["O", 0.4375, 0.3519, 0.9778], ["Y", 0.0069, 0.0176, 0.6753], ["O", 0.1749, 0.0934, 0.97], ["O", 0.8648, 0.9246, 0.9708], ["Y", 0.8922, 0.2306, 0.5837], ["O", 0.2033, 0.9963, 0.5275], ["O", 0.8524, 0.7929, 0.8813], ["O", 0.5274, 0.8747, 0.6209], ["Y", 0.5195, 0.4074, 0.5657], ["O", 0.3581, 0.8517, 0.9723], ["Y", 0.8495, 0.5364, 0.5775], ["O", 0.3438, 0.337, 0.4401], ["O", 0.1029, 0.1452, 0.4383], ["Y", 0.8678, 0.2565, 0.744], ["O", 0.598, 0.0584, 0.7863], ["Y", 0.3643, 0.907, 0.5009], ["Y", 0.2002, 0.4302, 0.5697], ["Y", 0.5302, 0.0825, 0.5941], ["O", 0.5837, 0.6414, 0.9717], ["O", 0.2884, 0.7095, 0.6228], ["O", 0.9505, 0.1253, 0.5253], ["O", 0.1432, 0.8801, 0.9032], ["Y", 0.349, 0.2373, 0.6675], ["O", 0.0209, 0.836, 0.566], ["Y", 0.3029, 0.5388, 0.481], ["O", 0.9493, 0.9719, 0.8313], ["O", 0.2827, 0.0955, 0.8218], ["O", 0.8613, 0.5665, 0.8413], ["O", 0.033, 0.1846, 0.7721], ["Y", 0.8551, 0.9219, 0.5878], ["O", 0.1429, 0.5961, 0.4357], ["Y", 0.8845, 0.7896, 0.8157], ["Y", 0.4465, 0.7061, 0.5845], ["Y", 0.1904, 0.7593, 0.732], ["O", 0.1286, 0.3606, 0.8403], ["O", 0.0001, 0.7129, 0.9516], ["O", 0.7974, 0.2727, 0.8095], ["Y", 0.5242, 0.3313, 0.7533], ["O", 0.043, 0.5546, 0.6009], ["O", 0.1534, 0.8724, 0.6782], ["Y", 0.393, 0.9104, 0.6749], ["O", 0.8014, 0.2456, 0.4657], ["Y", 0.9985, 0.299, 0.4861], ["O", 0.1582, 0.4171, 0.5059], ["O", 0.2857, 0.9313, 0.7491], ["Y", 0.8689, 0.6145, 0.9106], ["O", 0.9929, 0.0641, 0.6125], ["O", 0.5448, 0.28, 0.6189], ["O", 0.3715, 0.7017, 0.7102], ["Y", 0.6661, 0.1657, 0.843], ["O", 0.084, 0.2861, 0.5942], ["O", 0.0652, 0.6249, 0.6853], ["Y", 0.7228, 0.4451, 0.4831], ["O", 0.0389, 0.6838, 0.7773], ["O", 0.3297, 0.2762, 0.7575], ["Y", 0.2062, 0.1224, 0.7517], ["Y", 0.6784, 0.4603, 0.8333], ["O", 0.5102, 0.4957, 0.4659], ["O", 0.66, 0.1506, 0.9775], ["Y", 0.6551, 0.404, 0.6637], ["Y", 0.1765, 0.6857, 0.9229], ["O", 0.6162, 0.119, 0.4417], ["Y", 0.5851, 0.6897, 0.7465], ["O", 0.6108, 0.504, 0.7728], ["O", 0.3386, 0.0738, 0.6225], ["O", 0.6465, 0.3167, 0.8907], ["Y", 0.1412, 0.3429, 0.9102], ["O", 0.8822, 0.8485, 0.6515], ["O", 0.3354, 0.2826, 0.8932], ["O", 0.9146, 0.4491, 0.4519], ["O", 0.7542, 0.6768, 0.4643], ["O", 0.4759, 0.763, 0.7959], ["Y", 0.7165, 0.1051, 0.5086], ["Y", 0.4266, 0.7123, 0.8555], ["Y", 0.0742, 0.5479, 0.8334], ["O", 0.8351, 0.3951, 0.6248], ["O", 0.7596, 0.7301, 0.5867], ["O", 0.5239, 0.3038, 0.8204], ["O", 0.6771, 0.2659, 0.7154], ["Y", 0.9801, 0.1695, 0.8353], ["Y", 0.4764, 0.4112, 0.9147], ["O", 0.797, 0.9155, 0.5206], ["Y", 0.0114, 0.9391, 0.5078], ["O", 0.5392, 0.5539, 0.8709]]}, "structure_after_r2scan": {"lattice_angstrom": [[10.9, 0.0, 0.0], [0.0, 10.9, 0.0], [0.0, 0.0, 32.961]], "sites_fractional": [["Ga", 0.0105, 0.0163, 0.4106], ["Ga", 0.2257, 0.2366, 0.4102], ["Ga", 0.0041, 0.5195, 0.4134], ["Ga", 0.2299, 0.7266, 0.4149], ["Ga", 0.4976, 0.0273, 0.4132], ["Ga", 0.7313, 0.2148, 0.4158], ["Ga", 0.4644, 0.4485, 0.4149], ["Ga", 0.8013, 0.7798, 0.4237], ["P", 0.1127, 0.3761, 0.3714], ["P", 0.3688, 0.1305, 0.3685], ["P", 0.1334, 0.8772, 0.3738], ["P", 0.3733, 0.6126, 0.3748], ["P", 0.626, 0.3668, 0.376], ["P", 0.8696, 0.1221, 0.3709], ["P", 0.6266, 0.8736, 0.3813], ["P", 0.8782, 0.6417, 0.3732], ["Ga", 0.9957, 0.2494, 0.3301], ["Ga", 0.2519, 0.9983, 0.3294], ["Ga", 0.0044, 0.7552, 0.3306], ["Ga", 0.2464, 0.4971, 0.3311], ["Ga", 0.5007, 0.2518, 0.3298], ["Ga", 0.7425, 0.9924, 0.3323], ["Ga", 0.5033, 0.7474, 0.3349], ["Ga", 0.7511, 0.5048, 0.3333], ["P", 0.125, 0.125, 0.2894], ["P", 0.375, 0.375, 0.2894], ["P", 0.125, 0.625, 0.2894], ["P", 0.375, 0.875, 0.2894], ["P", 0.625, 0.125, 0.2894], ["P", 0.875, 0.375, 0.2894], ["P", 0.625, 0.625, 0.2894], ["P", 0.875, 0.875, 0.2894], ["Ga", 0.0, 0.0, 0.248], ["Ga", 0.25, 0.25, 0.248], ["Ga", 0.0, 0.5, 0.248], ["Ga", 0.25, 0.75, 0.248], ["Ga", 0.5, 0.0, 0.248], ["Ga", 0.75, 0.25, 0.248], ["Ga", 0.5, 0.5, 0.248], ["Ga", 0.75, 0.75, 0.248], ["P", 0.125, 0.375, 0.2067], ["P", 0.375, 0.125, 0.2067], ["P", 0.125, 0.875, 0.2067], ["P", 0.375, 0.625, 0.2067], ["P", 0.625, 0.375, 0.2067], ["P", 0.875, 0.125, 0.2067], ["P", 0.625, 0.875, 0.2067], ["P", 0.875, 0.625, 0.2067], ["Ga", 0.0, 0.25, 0.1653], ["Ga", 0.25, 0.0, 0.1653], ["Ga", 0.0, 0.75, 0.1653], ["Ga", 0.25, 0.5, 0.1653], ["Ga", 0.5, 0.25, 0.1653], ["Ga", 0.75, 0.0, 0.1653], ["Ga", 0.5, 0.75, 0.1653], ["Ga", 0.75, 0.5, 0.1653], ["P", 0.125, 0.125, 0.124], ["P", 0.375, 0.375, 0.124], ["P", 0.125, 0.625, 0.124], ["P", 0.375, 0.875, 0.124], ["P", 0.625, 0.125, 0.124], ["P", 0.875, 0.375, 0.124], ["P", 0.625, 0.625, 0.124], ["P", 0.875, 0.875, 0.124], ["Ga", 0.0028, 0.9979, 0.0827], ["Ga", 0.2542, 0.2471, 0.0813], ["Ga", 0.0003, 0.4997, 0.0775], ["Ga", 0.2458, 0.7453, 0.0811], ["Ga", 0.5024, 0.9978, 0.0837], ["Ga", 0.7588, 0.2514, 0.0823], ["Ga", 0.5003, 0.5004, 0.0831], ["Ga", 0.7464, 0.7521, 0.082], ["P", 0.1398, 0.3652, 0.0344], ["P", 0.3816, 0.1158, 0.0412], ["P", 0.118, 0.8699, 0.0392], ["P", 0.3734, 0.6197, 0.0402], ["P", 0.6353, 0.3831, 0.0431], ["P", 0.8905, 0.1298, 0.0405], ["P", 0.6218, 0.8796, 0.0398], ["P", 0.8608, 0.6328, 0.0367], ["Ga", 0.053, 0.1994, 0.9942], ["Ga", 0.2639, 0.9785, 0.0003], ["Ga", 0.9505, 0.7951, 0.9976], ["Ga", 0.3044, 0.4593, 0.996], ["Ga", 0.5258, 0.2368, 0.0071], ["Ga", 0.7483, 0.0154, 0.003], ["Ga", 0.4843, 0.7596, 0.9992], ["Ga", 0.6996, 0.5398, 0.9955], ["Y", 0.4161, 0.213, 0.4944], ["O", 0.6617, 0.5439, 0.5405], ["Y", 0.9392, 0.9503, 0.903], ["O", 0.8368, 0.083, 0.7105], ["Y", 0.677, 0.7491, 0.5209], ["O", 0.7632, 0.7361, 0.7643], ["O", 0.2342, 0.4159, 0.6441], ["O", 0.2278, 0.6412, 0.8574], ["O", 0.0846, 0.1375, 0.8873], ["O", 0.9786, 0.2774, 0.9507], ["O", 0.398, 0.9099, 0.864], ["O", 0.9238, 0.9015, 0.4442], ["Y", 0.0795, 0.7463, 0.6269], ["O", 0.8129, 0.1272, 0.8866], ["O", 0.4887, 0.7915, 0.5291], ["Y", 0.8868, 0.6159, 0.7257], ["Y", 0.3545, 0.5601, 0.6651], ["Y", 0.2484, 0.0286, 0.8932], ["O", 0.5775, 0.862, 0.7039], ["Y", 0.7779, 0.2626, 0.937], ["O", 0.2924, 0.7515, 0.4666], ["O", 0.3827, 0.0412, 0.4548], ["O", 0.5198, 0.5613, 0.6232], ["O", 0.4553, 0.4085, 0.6934], ["O", 0.7223, 0.0999, 0.5807], ["Y", 0.4114, 0.958, 0.7996], ["O", 0.1523, 0.1636, 0.6871], ["Y", 0.6812, 0.7688, 0.6521], ["O", 0.9184, 0.422, 0.713], ["O", 0.7599, 0.468, 0.9483], ["O", 0.7046, 0.6051, 0.6892], ["O", 0.4508, 0.0941, 0.6972], ["Y", 0.3074, 0.2843, 0.827], ["Y", 0.1738, 0.1178, 0.5814], ["O", 0.0382, 0.5293, 0.8989], ["O", 0.3551, 0.5442, 0.5491], ["Y", 0.0324, 0.4314, 0.6556], ["O", 0.5005, 0.058, 0.5297], ["O", 0.3301, 0.2737, 0.554], ["O", 0.5875, 0.2952, 0.5174], ["Y", 0.6371, 0.0508, 0.7221], ["O", 0.2676, 0.5037, 0.9424], ["O", 0.8663, 0.3868, 0.5361], ["O", 0.4344, 0.3536, 0.9777], ["Y", 0.9949, 0.0217, 0.6754], ["O", 0.1724, 0.0937, 0.9697], ["O", 0.8614, 0.9246, 0.9712], ["Y", 0.8811, 0.2353, 0.5836], ["O", 0.1935, 0.0008, 0.528], ["O", 0.841, 0.7889, 0.8819], ["O", 0.5166, 0.8791, 0.6222], ["Y", 0.5075, 0.4105, 0.5661], ["O", 0.3597, 0.8567, 0.9735], ["Y", 0.8381, 0.5407, 0.5777], ["O", 0.3377, 0.3376, 0.4408], ["O", 0.0962, 0.1481, 0.439], ["Y", 0.8572, 0.2581, 0.7441], ["O", 0.5841, 0.0609, 0.7865], ["Y", 0.3545, 0.9112, 0.501], ["Y", 0.1885, 0.4354, 0.5696], ["Y", 0.5188, 0.0844, 0.5944], ["O", 0.5869, 0.6479, 0.9727], ["O", 0.2792, 0.7141, 0.623], ["O", 0.9419, 0.131, 0.526], ["O", 0.1315, 0.8758, 0.9041], ["Y", 0.3395, 0.2412, 0.6661], ["O", 0.0095, 0.8402, 0.5669], ["Y", 0.2962, 0.5418, 0.4811], ["O", 0.9384, 0.9663, 0.8319], ["O", 0.2705, 0.0945, 0.8212], ["O", 0.8501, 0.564, 0.8419], ["O", 0.0205, 0.1785, 0.7717], ["Y", 0.843, 0.9254, 0.5883], ["O", 0.1386, 0.5967, 0.4357], ["Y", 0.8743, 0.7845, 0.8164], ["Y", 0.4392, 0.7095, 0.5852], ["Y", 0.1773, 0.7607, 0.7319], ["O", 0.1164, 0.356, 0.8408], ["O", 0.9891, 0.7077, 0.952], ["O", 0.7869, 0.2728, 0.8093], ["Y", 0.5116, 0.3331, 0.7536], ["O", 0.0314, 0.559, 0.6013], ["O", 0.1414, 0.8761, 0.6784], ["Y", 0.3794, 0.914, 0.6758], ["O", 0.7924, 0.2498, 0.4667], ["Y", 0.9889, 0.3035, 0.4858], ["O", 0.1489, 0.4217, 0.506], ["O", 0.2743, 0.9326, 0.7486], ["Y", 0.8566, 0.6117, 0.9115], ["O", 0.9814, 0.0684, 0.6127], ["O", 0.5304, 0.283, 0.6197], ["O", 0.3581, 0.7039, 0.7106], ["Y", 0.655, 0.1665, 0.8431], ["O", 0.0721, 0.2918, 0.5952], ["O", 0.0569, 0.6273, 0.6857], ["Y", 0.7132, 0.448, 0.4833], ["O", 0.0262, 0.681, 0.7771], ["O", 0.3166, 0.2809, 0.7589], ["Y", 0.1966, 0.1254, 0.7511], ["Y", 0.6662, 0.4605, 0.8335], ["O", 0.5026, 0.4964, 0.4666], ["O", 0.6551, 0.1493, 0.9778], ["Y", 0.6422, 0.4078, 0.6641], ["Y", 0.1633, 0.6798, 0.9224], ["O", 0.6132, 0.1175, 0.4423], ["Y", 0.5741, 0.6903, 0.7468], ["O", 0.5978, 0.5049, 0.7731], ["O", 0.3265, 0.0764, 0.6223], ["O", 0.638, 0.3158, 0.8906], ["Y", 0.1314, 0.3397, 0.9105], ["O", 0.8703, 0.8522, 0.6522], ["O", 0.3239, 0.2783, 0.8935], ["O", 0.9057, 0.453, 0.4518], ["O", 0.7482, 0.6806, 0.465], ["O", 0.4653, 0.763, 0.7963], ["Y", 0.7044, 0.1096, 0.509], ["Y", 0.4139, 0.7107, 0.8555], ["Y", 0.0613, 0.5432, 0.8334], ["O", 0.8222, 0.3996, 0.6246], ["O", 0.7455, 0.7352, 0.5872], ["O", 0.5119, 0.3056, 0.8211], ["O", 0.6651, 0.2689, 0.7157], ["Y", 0.969, 0.1633, 0.8353], ["Y", 0.4665, 0.4067, 0.914], ["O", 0.7877, 0.9207, 0.5211], ["Y", 0.0005, 0.9445, 0.5085], ["O", 0.5276, 0.5537, 0.8715]]}, "definitions": "The barrier for holes is the channel's valence edge less the insulator's, and that for electrons is the insulator's conduction edge less the channel's. By our own rule, the glass's valence edge passes over one filled level for every 20 anions, which in oxides usually puts it 0.2 to 0.7 eV under the highest, and with nitrogen can put it further. Its conduction edge passes over up to as many empty levels that are spread over fewer than ten atoms.", "run_times": ["r²SCAN and HSE06 on the channel's crystal in our DFT code (8 atoms): 15 s on 16 vCPUs (AMD EPYC).", "melt, quench and vibrations of the glass with PET-MAD, 6 runs (100 atoms): 794 to 1,457 s each on 4 vCPUs (AMD EPYC, Intel Xeon).", "r²SCAN relaxation of the glass in our DFT code, 6 runs (100 atoms): 71 to 793 s each on 16 vCPUs (AMD EPYC, Intel Xeon).", "levels of the glass in our DFT code, once with HSE06 and twice with dielectric-dependent PBE0, 6 runs (100 atoms): 268 to 374 s each on 16 vCPUs (AMD EPYC, Intel Xeon).", "melt and quench of the insulator on the channel with PET-MAD, 10 runs (215 atoms): 525 to 1,135 s each on 16 vCPUs (AMD EPYC, Intel Xeon).", "r²SCAN relaxation of the stack in our DFT code, 10 runs (215 atoms): 149 to 387 s each on 16 vCPUs (AMD EPYC, Intel Xeon)."]}